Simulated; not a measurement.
{"title": "the dangling bond of (*Si)₃Si• taking F from CH₂F₂, on Si(111), with one H on each top Si atom", "sort": "a dangling bond's halogenation", "process": "chemical etching, by neutral molecules or atoms in a vacuum, with no ions, light or solvent", "equation": "(*Si)₃Si• + CH₂F₂(g) → (*Si)₃SiF + CH₂F(g)", "notation": "A star marks an atom that is bound to the rest of the solid, a dot a dangling bond, and (g) one molecule or atom in the gas.", "surface": "Si(111), with one H on each top Si atom. On the reacting Si atom, H was taken off, which leaves a dangling bond.", "molecules": ["CH₂F₂, difluoromethane"], "series": [{"series": "A dangling bond takes a halogen from a molecule (the surface: Si(111), with one H on each top Si atom; the site: 1; the atom's end groups: none; the atom's bonds to the solid: 3)", "what_changes": "the etchant", "here": "CH₂F₂"}, {"series": "A dangling bond takes a halogen from a molecule (the etchant: CH₂F₂; the atom's end groups: none; the atom's bonds to the solid: 3)", "what_changes": "the surface and its site", "here": "Si(111), with one H on each top Si atom; site 1; (*Si)₃Si"}], "method": {"slab": "The slab was cut from the bulk crystal, with 3 bilayers and an H-capped back. The lowest bilayer and its H are held. For this record DFT relaxed all but the 27 held atoms of the slab's 71 (Si₅₄H₁₇), in a periodic cell of 11.53 by 11.53 Å at 120° (1.15 nm²) that is 25 Å high. The cell's sides and the held atoms' places were set beforehand, with our DFT code, another plane-wave PAW code.", "dft": "Plane-wave PAW DFT in VASP 6.6.1, with a cutoff of 500 eV, a 2×2 mesh of k-points shifted from Γ by 0.5 and 0.5 of a step, Gaussian smearing of 0.01 eV and a dipole correction. Each gas is one molecule in a box, at the same cutoff. The PAW datasets are VASP's C_GW_new, F_GW_new, H_GW and Si, whose projectors are applied in real space on slabs. Structures were converged on r²SCAN+rVV10's own forces, to 0.03 eV/Å unless a doubt says otherwise, by our optimiser, in which a learned potential only chooses the next point. Each energy is then a single point from a fresh start, with its total moment held at a whole number. Where a closed shell on a slab had orbitals that polarise easily, or a narrow gap, a start with opposed moments was tried too, and a triplet if that won, if the gap was narrow or, in r²SCAN+rVV10, if one atom had filled and empty levels close together. A molecule with a small gap was tried at other total moments. Other methods began from r²SCAN+rVV10's moments, and on a slab kept an open shell's total. The lowest state is given, and that search can miss a lower one. The values in HSE06-D3(BJ), rev-vdW-DF2 and RPBE are such single points on r²SCAN+rVV10's structures, and not those methods' own minima or saddles. RPBE has no dispersion term, so can put a state that dispersion binds, as it does a large adsorbed molecule, far too high. Short launches in RPBE start each run, seed its spins, and print the charges of r²SCAN+rVV10's orbitals, which they then hold still. Their energies and forces, of which VASP can warn, aren't used. HSE06's exact exchange is on VASP's coarser grid (PRECFOCK = Fast), which by an estimate puts about 1% of such cases off by 0.02 to 0.05 eV, or over 10% of a small value.", "search": "Paths were searched with the potential PET-MAD (PET-MAD-S 1.6, learned from r²SCAN without spin), with D3(BJ) added. From 1 choice of reacting atoms it relaxed 112 poses with the bonds half made, tried to climb from 16 of them to saddles, and drove the bonds from 10 other starts, and found 19 paths, repeats included. 4 of the lowest paths were then tried in DFT. The record gives one that runs downhill from the gas if there is one, and otherwise the lowest, preferring those without side reactions. Each saddle has a negative curvature in DFT, and was followed down on both sides. A lower path, or another reaction altogether, may exist. Any barrier between the gas and the path's start wasn't searched for in DFT. Beside those counts, a second search from 36 new starts, with another learned potential, offered DFT two further paths. The lowest product was also sought by a second search, from new starts.", "clusters": "A value “on a cluster” is the slab's in HSE06-D3(BJ), plus the named method's less HSE06-D3(BJ)'s on CH11F2Si4, which is cut from each structure around the reacting atoms, with H on its 9 cut bonds. A gas is its own cluster. Those runs are PySCF's, all-electron and scalar-relativistic (X2C), with density fitting and no counterpoise correction. The functionals are in x2c-TZVPPall with added diffuse functions, and the VV10 and rVV10 terms are evaluated on densities that were converged without them. CCSD(T) is on restricted Hartree–Fock orbitals in x2c-TZVPPall, with a frozen core, and without the empty natural orbitals that MP2 and HSE06 hardly fill. MP2 adds those orbitals and the step to x2c-QZVPPall with diffuse functions, without extrapolating. Whatever the cluster leaves out, such as most of a molecule's binding by dispersion, stays the hybrid's. As a test of the cut, the change from r²SCAN+rVV10 to HSE06-D3(BJ) in the barrier differs by 0.07 eV between cluster and slab, or 7% of that value. In six steps of deposition, ωB97M-V's values on a cluster lay a mean 0.07 eV (6%) from its values on the whole slab in our DFT code, mostly binding more, and 0.19 eV (25%) for one adsorption.", "zero_point_terms": "They are harmonic, from the vibrations of 9 atoms at and around the reacting bonds, with all the others held. DFT's are from central differences of 0.03 Å, which soften the turning of an X–H, so that a free H₂'s or HF's reads up to about 200i cm⁻¹. "}, "known_errors": ["For five abstractions of H from silanes and germane by H or Br atoms in the gas, whose measured activation energies are 0.03 to 0.22 eV, r²SCAN+rVV10 and HSE06-D3(BJ) gave no barrier, and CCSD(T) on r²SCAN+rVV10's paths was 67% too low, so all missed our mark. These checks, and any counts of repeated searches, are from calculations in our DFT code, another code. The quickest 26 of 28 steps that were searched afresh in both codes had the same sort of outcome, though in one a search found only a part of the path. Their r²SCAN+rVV10 barriers and other energies differed by a mean 0.018 eV (under 2%), and by at most 0.05 eV but for two reaction energies (0.13 and 0.28 eV), whose searches probably found different products. The other 2 weren't compared.", "In a random 44 steps with a whole barrier, a harder search from another seed moved that by a mean 0.04 eV (3%), and lowered no highest saddle by over 0.05 eV, but in two it found only a barrier 0.3 or 0.5 eV (5 or 48%) higher. Of eight with a partial or stray path, it lowered one by 1.05 eV (75% of those barriers' mean). Of 11 with no barrier, it gave a saddle in one. ", "Energies are electronic ones, extrapolated to no smearing, with no zero-point, thermal or entropy terms and no spin–orbit coupling. They hold for this slab and coverage, and the slab's size wasn't varied for this case."], "doubts": ["Semilocal DFT spreads an unpaired electron too widely, which usually lowers a radical's barriers, and can remove them."], "reacting_bonds": {"mechanism_searched": "The reacting Si atom takes F from the molecule, whose rest leaves as a radical. Its taking H instead wasn't searched, and may be easier.", "site_and_mechanism": "directly", "bonds_to_form": ["Si46–F75"], "bonds_to_break": ["F75–C72"]}, "outcome": "One saddle was found on the path.", "values": [{"quantity": "barrier", "definition": "The energy of the saddle less that of the path's start.", "eV": {"r²SCAN+rVV10": 0.97, "CCSD(T) on a cluster": 1.43, "HSE06-D3(BJ)": 1.24, "rev-vdW-DF2": 0.8, "RPBE": 0.88, "ωB97M-V on a cluster": 1.29}, "agreement": "The slab's 3 methods with dispersion span 0.44 eV, or 45% of r²SCAN+rVV10's value.", "zero_point_term_to_add_eV": {"r²SCAN+rVV10": -0.08}}, {"quantity": "saddle's energy from the gas", "definition": "The energy of the saddle less that of the reactants apart. It's negative where the saddle lies below the gas's level.", "eV": {"r²SCAN+rVV10": 0.79, "CCSD(T) on a cluster": 1.28, "HSE06-D3(BJ)": 1.07, "rev-vdW-DF2": 0.63, "RPBE": 0.97, "ωB97M-V on a cluster": 1.13}, "agreement": "The slab's 3 methods with dispersion agree on the sign, and span 0.44 eV, or 56% of r²SCAN+rVV10's value. RPBE, without dispersion, has the same sign as r²SCAN+rVV10.", "zero_point_term_to_add_eV": {"r²SCAN+rVV10": -0.07}}, {"quantity": "reverse barrier", "definition": "The energy of the saddle less that of the path's end.", "eV": {"r²SCAN+rVV10": 1.6, "CCSD(T) on a cluster": 2.03, "HSE06-D3(BJ)": 1.69, "rev-vdW-DF2": 1.27, "RPBE": 1.38, "ωB97M-V on a cluster": 1.88}, "agreement": "The slab's 3 methods with dispersion span 0.42 eV, or 26% of r²SCAN+rVV10's value.", "zero_point_term_to_add_eV": {"r²SCAN+rVV10": 0.05}}, {"quantity": "largest rise", "definition": "Each method's own largest rise from one state to a later one, between the reactants and the products, among the states that it calculated. In r²SCAN+rVV10 it's from the path's start to the saddle.", "eV": {"r²SCAN+rVV10": 0.97, "CCSD(T) on a cluster": 1.43, "HSE06-D3(BJ)": 1.24, "rev-vdW-DF2": 0.8, "RPBE": 0.97, "ωB97M-V on a cluster": 1.29}, "agreement": "The slab's 3 methods with dispersion span 0.44 eV, or 45% of r²SCAN+rVV10's value.", "zero_point_term_to_add_eV": {"r²SCAN+rVV10": -0.08}}, {"quantity": "adsorption energy", "definition": "The energy of the path's start less that of the reactants apart. It's negative where the gas binds, before it reacts. Only places near the reacting sites were searched.", "eV": {"r²SCAN+rVV10": -0.17, "CCSD(T) on a cluster": -0.15, "HSE06-D3(BJ)": -0.17, "rev-vdW-DF2": -0.17, "RPBE": 0.09, "ωB97M-V on a cluster": -0.16}, "agreement": "The slab's 3 methods with dispersion agree on the sign, and span 0.00 eV, or 0% of r²SCAN+rVV10's value. RPBE, without dispersion, has the opposite sign to r²SCAN+rVV10.", "zero_point_term_to_add_eV": {"r²SCAN+rVV10": 0.01}}, {"quantity": "reaction energy", "definition": "The energy of the products apart less that of the reactants apart. It's negative where the step releases energy. The surface after was relaxed from this path's end, and may not be in its lowest form.", "eV": {"r²SCAN+rVV10": -0.67, "CCSD(T) on a cluster": -0.6, "HSE06-D3(BJ)": -0.47, "rev-vdW-DF2": -0.5, "RPBE": -0.49, "ωB97M-V on a cluster": -0.61}, "agreement": "The slab's 3 methods with dispersion agree on the sign, and span 0.20 eV, or 30% of r²SCAN+rVV10's value. RPBE, without dispersion, has the same sign as r²SCAN+rVV10.", "zero_point_term_to_add_eV": {"r²SCAN+rVV10": -0.15}}, {"quantity": "reaction energy before anything leaves", "definition": "The energy of the path's end less that of the reactants apart.", "eV": {"r²SCAN+rVV10": -0.81, "CCSD(T) on a cluster": -0.75, "HSE06-D3(BJ)": -0.62, "rev-vdW-DF2": -0.64, "RPBE": -0.41, "ωB97M-V on a cluster": -0.75}, "agreement": "The slab's 3 methods with dispersion agree on the sign, and span 0.19 eV, or 23% of r²SCAN+rVV10's value. RPBE, without dispersion, has the same sign as r²SCAN+rVV10.", "zero_point_term_to_add_eV": {"r²SCAN+rVV10": -0.12}}, {"quantity": "desorption energy of what leaves", "definition": "The energy of the products apart less that of the path's end. It includes the surface's relaxation afterwards, and no barrier to it was searched for.", "eV": {"r²SCAN+rVV10": 0.14, "CCSD(T) on a cluster": 0.14, "HSE06-D3(BJ)": 0.15, "rev-vdW-DF2": 0.14, "RPBE": -0.08, "ωB97M-V on a cluster": 0.14}, "agreement": "The slab's 3 methods with dispersion agree on the sign, and span 0.01 eV, or 7% of r²SCAN+rVV10's value. RPBE, without dispersion, has the opposite sign to r²SCAN+rVV10.", "zero_point_term_to_add_eV": {"r²SCAN+rVV10": -0.02}}], "rate_constants": {"about": "log₁₀ of rates in s⁻¹ over one saddle at one site, by harmonic transition-state theory. Each takes its method's energies, and r²SCAN+rVV10's quantum vibrations of the atoms that the zero-point terms cover, with those under 50 cm⁻¹ raised to that. The spread is that of the methods with dispersion. It isn't the whole error, since tunnelling, other paths, anharmonic motion and the other atoms' entropy are left out. None is given where a barrier is too low for the theory, or from a molecule that the method binds by under 3kT. They haven't been checked against measurements, and aren't rates of growth or etching.", "tables": [{"of": "From the gas over the saddle. It's for a free site and an ideal gas at 1 Torr, and holds while adsorbed molecules mostly desorb again. None is given where they would mostly fill the site.", "rates": [{"celsius": 25, "log10_per_second": {"r²SCAN+rVV10": -10.2, "CCSD(T) on a cluster": -18.4, "HSE06-D3(BJ)": -14.8, "rev-vdW-DF2": -7.4, "RPBE": -13.1, "ωB97M-V on a cluster": -15.8}, "spread_in_decades": 11.0}, {"celsius": 250, "log10_per_second": {"r²SCAN+rVV10": -4.3, "CCSD(T) on a cluster": -9.0, "HSE06-D3(BJ)": -7.0, "rev-vdW-DF2": -2.8, "RPBE": -6.0, "ωB97M-V on a cluster": -7.6}, "spread_in_decades": 6.2}, {"celsius": 600, "log10_per_second": {"r²SCAN+rVV10": -1.0, "CCSD(T) on a cluster": -3.8, "HSE06-D3(BJ)": -2.6, "rev-vdW-DF2": 0.0, "RPBE": -2.0, "ωB97M-V on a cluster": -2.9}, "spread_in_decades": 3.8}]}, {"of": "From the path's start over the saddle. The molecule can desorb instead, so this doesn't rank gases by how readily they react.", "rates": [{"celsius": 25, "log10_per_second": {"r²SCAN+rVV10": -2.7, "CCSD(T) on a cluster": -10.5, "HSE06-D3(BJ)": -7.3, "rev-vdW-DF2": 0.2, "RPBE": null, "ωB97M-V on a cluster": -8.1}, "spread_in_decades": 10.7}, {"celsius": 250, "log10_per_second": {"r²SCAN+rVV10": 3.9, "CCSD(T) on a cluster": -0.5, "HSE06-D3(BJ)": 1.3, "rev-vdW-DF2": 5.5, "RPBE": null, "ωB97M-V on a cluster": 0.8}, "spread_in_decades": 6.0}]}, {"of": "Backwards from the path's end over the saddle. The molecule can desorb instead, so this doesn't rank gases by how readily they react.", "rates": [{"celsius": 25, "log10_per_second": {"r²SCAN+rVV10": -15.9, "CCSD(T) on a cluster": -23.1, "HSE06-D3(BJ)": -17.5, "rev-vdW-DF2": -10.4, "RPBE": null, "ωB97M-V on a cluster": -20.6}, "spread_in_decades": 12.7}]}]}, "notes": ["Where two minima follow each other on the path, the saddle between them wasn't located. They can differ in conformation or in bonding.", "A separate search over sites and conformers found no product of this equation alone that lies more than 0.05 eV below this path's."], "states": {"about": "All of these are r²SCAN+rVV10's, unless a key names another method. An atom's number is its place in the cell, and a bonded neighbour is any atom within about 1.3 times the sum of the covalent radii, which at a saddle can be a mere contact. Energies count from the surface before the step, with any arriving gas far away. An imaginary wavenumber is from DFT's curvature along a direction that the optimiser's model gave, so its size is roughly a lower limit. Stiff vibrations are the harmonic ones above 1300 cm⁻¹, of the atoms around the reacting bonds alone. An atom's moment is that within its Voronoi cell. A slab's gap and edges are those of the whole thin slab at its k-points, surface states and underside included, so they aren't the material's own. Those points omit Γ, so they can overstate even the slab's gap, and serve only to compare states. Where a molecule has no bound empty level, its LUMO is a state of its box. The dipole is the whole cell's, and is positive where its positive end is on top. Bader's charges are left out where their basins were doubtful, and on a slab with covalent bonds between like atoms, where their signs can mislead. Hirshfeld's are on another scale, and are usually several times smaller. ", "in_order": [{"state": "the surface before the step", "is": "a minimum", "bonded_neighbours_Å": {"Si46": "Si37 2.33, Si45 2.33, Si43 2.33"}, "hirshfeld_charges_e": {"Si46": 0.02}, "moments_muB": {"cell": 1.0, "Si46": 0.67}, "gap_eV": {"r²SCAN+rVV10": 1.11, "HSE06-D3(BJ)": 1.5}, "band_edges_from_the_vacuum_eV": {"r²SCAN+rVV10": {"highest_filled": -5.06, "lowest_empty": -3.95}, "HSE06-D3(BJ)": {"highest_filled": -5.3, "lowest_empty": -3.79}}, "dipole_e_Å": 0.0}, {"state": "the arriving gas", "is": "a molecule of CH₂F₂", "lengths_Å": {"F75–C72": 1.36}, "stiff_vibrations_per_cm": [1437, 1518, 3028, 3103], "bonded_neighbours_Å": {"C72": "H73 1.09, H74 1.09, F75 1.36, F76 1.36", "F75": "C72 1.36"}, "hirshfeld_charges_e": {"C72": 0.13, "F75": -0.12}, "homo_lumo_gap_eV": {"r²SCAN+rVV10": 8.4, "HSE06-D3(BJ)": 9.16}}, {"state": "the path's start", "is": "a minimum", "energy_eV": -0.17, "lengths_Å": {"Si46–F75": 3.48, "F75–C72": 1.36}, "stiff_vibrations_per_cm": [1434, 1507, 3025, 3104], "bonded_neighbours_Å": {"Si46": "Si37 2.32, Si43 2.33, Si45 2.33", "C72": "H74 1.09, H73 1.09, F76 1.36, F75 1.36", "F75": "C72 1.36"}, "hirshfeld_charges_e": {"Si46": 0.03, "C72": 0.13, "F75": -0.1}, "moments_muB": {"cell": 1.0, "Si46": 0.63}, "gap_eV": {"r²SCAN+rVV10": 1.16, "HSE06-D3(BJ)": 1.53}, "dipole_e_Å": 0.1}, {"state": "intermediate 1", "is": "a minimum", "energy_eV": -0.15, "lengths_Å": {"Si46–F75": 3.58, "F75–C72": 1.36}}, {"state": "the saddle", "is": "a saddle", "energy_eV": 0.79, "lengths_Å": {"Si46–F75": 2.02, "F75–C72": 1.7}, "angles_deg": {"C72–F75–Si46": 156}, "imaginary_wavenumber_per_cm": 718, "stiff_vibrations_per_cm": [1482, 3101, 3241], "bonded_neighbours_Å": {"Si46": "F75 2.02, Si37 2.32, Si43 2.33, Si45 2.33", "C72": "H74 1.08, H73 1.09, F76 1.32, F75 1.70", "F75": "C72 1.70, Si46 2.02"}, "hirshfeld_charges_e": {"Si46": 0.07, "C72": 0.12, "F75": -0.14}, "moments_muB": {"cell": 1.0, "Si46": 0.35, "C72": 0.24}, "gap_eV": {"r²SCAN+rVV10": 0.61, "HSE06-D3(BJ)": 0.85}, "dipole_e_Å": 0.34}, {"state": "intermediate 2", "is": "a minimum", "energy_eV": -0.8, "lengths_Å": {"Si46–F75": 1.62, "F75–C72": 3.01}, "stiff_vibrations_per_cm": [1448, 3122, 3285], "bonded_neighbours_Å": {"Si46": "F75 1.62, Si43 2.34, Si37 2.35, Si45 2.35", "C72": "H74 1.08, H73 1.08, F76 1.34", "F75": "Si46 1.62"}, "hirshfeld_charges_e": {"Si46": 0.17, "C72": 0.01, "F75": -0.19}, "moments_muB": {"cell": 1.0, "C72": 0.73}, "gap_eV": {"r²SCAN+rVV10": 1.42, "HSE06-D3(BJ)": 1.84}, "dipole_e_Å": -0.06}, {"state": "the path's end", "is": "a minimum", "energy_eV": -0.81, "lengths_Å": {"Si46–F75": 1.62, "F75–C72": 2.9}, "stiff_vibrations_per_cm": [1442, 3123, 3288], "bonded_neighbours_Å": {"Si46": "F75 1.62, Si37 2.34, Si43 2.35, Si45 2.35", "C72": "H74 1.08, H73 1.08, F76 1.34", "F75": "Si46 1.62"}, "hirshfeld_charges_e": {"Si46": 0.17, "C72": 0.01, "F75": -0.18}, "moments_muB": {"cell": 1.0, "C72": 0.69}, "gap_eV": {"r²SCAN+rVV10": 1.41, "HSE06-D3(BJ)": 1.84}, "dipole_e_Å": -0.18}, {"state": "the surface after the step", "is": "a minimum", "lengths_Å": {"Si46–F75": 1.62}, "bonded_neighbours_Å": {"Si46": "F75 1.62, Si37 2.35, Si43 2.35, Si45 2.35", "F75": "Si46 1.62"}, "hirshfeld_charges_e": {"Si46": 0.17, "F75": -0.2}, "gap_eV": {"r²SCAN+rVV10": 1.42, "HSE06-D3(BJ)": 1.84}, "band_edges_from_the_vacuum_eV": {"r²SCAN+rVV10": {"highest_filled": -5.25, "lowest_empty": -3.83}, "HSE06-D3(BJ)": {"highest_filled": -5.5, "lowest_empty": -3.66}}, "dipole_e_Å": -0.13}, {"state": "the leaving gas", "is": "a molecule of CH₂F", "stiff_vibrations_per_cm": [1455, 3122, 3289], "bonded_neighbours_Å": {"C72": "H73 1.08, H74 1.08, F76 1.34"}, "hirshfeld_charges_e": {"C72": 0.01}, "moments_muB": {"molecule": 1.0, "C72": 0.73, "F76": 0.11}, "homo_lumo_gap_eV": {"r²SCAN+rVV10": 3.51, "HSE06-D3(BJ)": 4.29}}]}, "structures": {"about": "Positions in Å of the reacting groups and the atoms that hold them, with the vacuum along +z. The minima and saddles are r²SCAN+rVV10's. The slab is periodic in its plane, so two bonded atoms may be printed a cell apart.", "the path's start": "Si37 5.77 5.55 13.77; Si43 1.91 5.55 13.77; Si45 3.85 2.21 13.77; Si46 3.85 4.44 14.44; C72 3.55 3.12 17.89; H73 3.87 2.38 17.14; H74 3.43 2.70 18.89; F75 2.36 3.65 17.49; F76 4.47 4.12 17.94", "the saddle": "Si37 5.77 5.54 13.77; Si43 1.93 5.54 13.77; Si45 3.85 2.22 13.75; Si46 3.85 4.43 14.47; C72 4.18 3.25 17.89; H73 3.93 2.25 17.56; H74 3.52 3.78 18.57; F75 3.92 4.13 16.46; F76 5.46 3.42 18.16", "the path's end": "Si37 5.78 5.56 13.75; Si43 1.91 5.55 13.76; Si45 3.84 2.22 13.79; Si46 3.85 4.46 14.50; C72 3.29 2.34 17.93; H73 4.31 2.33 17.59; H74 2.72 3.23 18.17; F75 3.88 4.52 16.12; F76 2.90 1.23 18.58"}, "run_times": ["search for the step's paths with the learned potential PET-MAD and D3(BJ) (76 atoms): 789 s on 16 vCPUs (AMD EPYC).", "starts for a second search with the learned potential PET-MAD and D3(BJ) (76 atoms): 206 s on 8 vCPUs (AMD EPYC).", "searches for saddles and their ends with a learned potential, and not DFT (76 atoms): 55 s on one shared H100.", "single points on a second search's paths with the learned potential PET-MAD and D3(BJ) (76 atoms): 99 s on 4 vCPUs (AMD EPYC).", "search for the lowest product with the learned potential PET-MAD and D3(BJ) (76 atoms): 118 s on 16 vCPUs (AMD EPYC).", "first guesses at the step's saddles with the learned potential PET-MAD and D3(BJ) (76 atoms): 119 s on 16 vCPUs (Intel Xeon).", "relaxations with a learned potential, and not DFT (72 atoms): 25 s on one shared H100.", "checks of the proposed structures with the learned potential PET-MAD and D3(BJ) (76 atoms): 51 s on 8 vCPUs (Intel Xeon).", "single points of a molecule or a capped cluster in HSE06-D3(BJ), ωB97M-V, r²SCAN+rVV10, in a triple-zeta basis, in PySCF, 8 runs (4 to 18 atoms): 26 to 320 s each on 8 vCPUs (AMD EPYC).", "CCSD(T) of a molecule or a capped cluster in a triple-zeta basis, with MP2 in a quadruple-zeta one, in PySCF, 5 runs (13 to 18 atoms): 162 to 2,342 s each on 16 vCPUs (AMD EPYC, Intel Xeon).", "CCSD(T) of a molecule or a capped cluster in a triple-zeta basis, with MP2 in a quadruple-zeta one, in PySCF, 3 runs (4 to 14 atoms): 20 to 90 s each on 8 vCPUs (AMD EPYC)."]}